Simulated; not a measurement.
{"formula": "CuCoV2O7", "space_group": "P1", "property": "band gap", "method": {"name": "HSE06, without phonons or spin–orbit coupling", "program": "dft", "known_error": "In our tests on 44 magnetic insulators of 3d metals, HSE06 missed the measured gap, mostly an edge of absorption, by 0.7 eV on average, and was usually too wide."}, "notes": ["The least direct gap is taken within one spin.", "HSE06's band edges were sought on its k-mesh, at points where the ground state's bands lie at or near their edges, and where its own levels pointed to a narrower gap. So a place that symmetry doesn't fix is usually taken from those bands, and is only rough.", "Coordinates of k are in the reciprocal axes of the conventional cell.", "The remaining notes are on the crystal's structure and ground state.", "r²SCAN binds monovalent Cu in oxides too weakly against divalent Cu and the metal, by about 0.1 eV for each Cu atom in our test against measurement. So it makes Cu₂O unstable against CuO and Cu, though the real one is stable.", "r²SCAN+U can choose the wrong magnetic order, or give one to a crystal that really has none."], "caution": "The crystal's structure or ground state is in some doubt; see the notes after the results.", "values": {"band_gap_eV": 2.23, "gap_type": "between opposite spins", "valence_top_at": "zone-boundary point k = (0, 0.5, −0.5)", "conduction_bottom_at": "near k = (0.11, 0.18, 0.25)", "least_direct_gap_eV": 2.81, "least_direct_gap_at": "near k = (0, 0.07, −0.4)", "sizes_of_the_largest_moments_within_atomic_spheres_μB": {"Co": 2.57, "Cu": 0.76}}, "structure": {"cell": {"a": 5.022, "b": 5.298, "c": 5.286, "alpha": 104.22, "beta": 99.52, "gamma": 99.96}, "sites": [["Cu", "1a", 0, 0, 0], ["Co", "1a", 0.0049, 0.6355, 0.3668], ["V", "1a", 0.413, 0.5115, 0.9212], ["V", "1a", 0.6044, 0.0562, 0.4581], ["O", "1a", 0.174, 0.3753, 0.0809], ["O", "1a", 0.2675, 0.9126, 0.2639], ["O", "1a", 0.2646, 0.633, 0.6915], ["O", "1a", 0.5264, 0.238, 0.7579], ["O", "1a", 0.7174, 0.7529, 0.1094], ["O", "1a", 0.7494, 0.2922, 0.3407], ["O", "1a", 0.8378, 0.9043, 0.6235]], "relaxed_in": "r²SCAN+U (U = 2.3 eV on Co and 1 eV on V)", "starting_structure": "a calculated one from the Open Quantum Materials Database"}, "ground_state": {"method": "r²SCAN+U", "program": "dft", "energy_above_hull_meV_per_atom": 29, "band_gap_eV": 0.81, "magnetic_order": "ferrimagnetic", "kind_of_order_is_decided_in_this_method": false}, "notes_on_the_results": {"notes": ["The valence top is in the minority spin, and the conduction bottom in the other.", "The remaining notes are on the crystal's structure and ground state.", "Started from a learned potential's guess instead, DFT relaxes the crystal into another form, with space group P1 and 12.07 Å³ per atom, which is 4 meV per atom lower.", "The magnetic order is undecided, since the lowest states are too close to rank with confidence.", "The gap depends on the order: in r²SCAN+U and on the same k-points, another state, with opposed spins and no net moment, has a gap that is 0.22 eV wider."]}, "run_times": {"this_property": ["HSE06 single point with band energies, 2 runs (11 atoms, 60 k-points, spin-polarised): 85 s (bands at 6 k-points) and 97 s (bands at 1 k-point) on 16 vCPUs (AMD EPYC)."]}}